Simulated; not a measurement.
{"formula": "HfN", "space_group": "Fm-3m", "property": "the elastic constants, and the bulk, shear and Young's moduli", "method": {"name": "small strains, starting from the crystal as relaxed in RPBE", "program": "our DFT code", "run_in": "RPBE", "as_run": ["Our DFT code strained the relaxed crystal, in RPBE."], "in_general": "The cell is strained slightly along each independent direction, its atoms are relaxed, and the elastic constants are read from the stresses, in the ground state's own method and magnetic order. The moduli are Hill's means for a dense polycrystal at 0 K. They say how a perfect crystal gives at first, and nothing of when it yields or breaks. Our DFT code, VASP or ABINIT gives the forces and stresses, and our own scripts fit the constants to them. Outside our DFT code they also relax the atoms, and they correct VASP's stress for its cutoff."}, "notes": ["Our DFT code strained the relaxed crystal, in RPBE."], "values": {"bulk_modulus_in_GPa": 251, "shear_modulus_in_GPa": 145, "Young's_modulus_in_GPa": 364}, "structure": {"cell": {"a": 4.574}, "sites": [["Hf", "4a", 0, 0, 0], ["N", "4b", 0.5, 0.5, 0.5]], "relaxed_in": "RPBE", "starting_structure": "a measured one from the Crystallography Open Database"}, "notes_on_the_results": {"notes": ["Elastic constants in GPa (atoms relaxed under strains of about 2%): C₁₁ = 538, C₁₂ = 108, C₄₄ = 111.", "A polycrystal, by Hill's mean: bulk modulus 251 GPa, shear modulus 145 GPa, Young's modulus 364 GPa, Poisson's ratio 0.26."]}, "run_times": {"this_calculation": ["Our DFT code, RPBE relaxation in a fixed cell for the elastic constants, 2 runs (2 atoms, 25×25×25 k-mesh, 1 step): 4 to 5 s each on 16 vCPUs (Intel Xeon)."]}}